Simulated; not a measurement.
{"formula": "LaI2Cl", "space_group": "Cmcm", "property": "relaxed structure and formation energy", "method": {"name": "r²SCAN+rVV10", "program": "our DFT code", "known_error": "On layered crystals in our tests, it missed measured formation enthalpies by 0.08 eV per atom and volumes by 1.9% on average. Its competing phases and elements may have used any of our builds. Put on one zero, their energies agreed within 0.13 meV per atom in nine of ten, but about one magnetic run in fifty ended in another state."}, "notes": ["The values with spin–orbit coupling rest on a further run, with no atom moved. All the others leave it out. In our tests on six compounds, our DFT code and VASP differed by 0.01 eV per atom on average in the coupling's effect on the formation energy.", "The hull is built from a list of measured and predicted phases of these elements, in the same method. Most of those were relaxed by a learned potential and then loosely by DFT, which in a few left the potential's cell as it was.", "The formation energy is relative to double hcp La, solid I₂ and Cl₂ molecules.", "Our list of phases has no other structure of this formula, so none was compared.", "The gap of a halide in r²SCAN+rVV10 is typically 25 to 35% too narrow, by our tests.", "With spin–orbit coupling a gap in r²SCAN+rVV10 is usually too narrow, so it needn't be nearer the real one than the gap without."], "structure": {"cell": {"a": 4.283, "b": 13.728, "c": 9.89}, "sites": [["La", "4c", 0, 0.2386, 0.25], ["I", "8f", 0, 0.1365, 0.5622], ["Cl", "4c", 0, 0.6066, 0.25]], "relaxed_in": "r²SCAN+rVV10", "before_relaxation": {"source": "a calculated one from the Alexandria database", "space_group": "Cmcm", "cell": {"a": 4.335, "b": 15.434, "c": 9.937}, "sites": [["La", "4c", 0, 0.244, 0.25], ["I", "8f", 0, 0.1462, 0.5605], ["Cl", "4c", 0, 0.6292, 0.25]]}}, "values": {"formation_energy_eV_per_atom": -2.113, "energy_above_hull_meV_per_atom": 29, "cohesive_energy_eV_per_atom": 4.23, "band_gap_eV": 2.91, "gap_is_direct": false, "least_direct_gap_eV": 2.93, "density_g_per_cm3": 4.89, "volume_Å3_per_atom": 36.34, "magnetic_order": "none", "formation_energy_with_spin_orbit_eV_per_atom": -2.102, "band_gap_with_spin_orbit_eV": 2.73, "least_direct_gap_with_spin_orbit_eV": 2.76, "dimensions_of_bonding": 2, "is_polar": false, "nearest_neighbours_Å": {"La–Cl": 2.8, "La–I": 3.31}, "neighbours": {"La": "2 Cl at 2.80 Å (100° apart) and 6 I (4 at 3.31 and 2 at 3.39 Å)", "I": "3 La (2 at 3.31 and 1 at 3.39 Å)", "Cl": "2 La at 2.80 Å (100° apart)"}, "lowest_mixture_of_other_formulas": [{"formula": "LaI3", "space_group": "Cmcm", "share_of_atoms": 0.5, "formation_energy_eV_per_atom": -1.773, "structure_is_from": "the Materials Project"}, {"formula": "LaICl2", "space_group": "P2_1/m", "share_of_atoms": 0.5, "formation_energy_eV_per_atom": -2.512, "structure_is_from": "OQMD"}], "energy_above_that_mixture_meV_per_atom": 29}, "notes_on_the_results": {"notes": ["DFT reaches this structure both by itself and after a learned potential has taken the relaxation's first steps. No distortion of lower symmetry was looked for, except any that an order of spins or orbitals brings, so the crystal may be unstable against one.", "Through its 6 I and 2 Cl, La shares faces with 2 La, and edges with 4 La.", "The strongest bonds, judged by their lengths, form layers, and the shortest contact between those is I–I at 3.95 Å.", "No moments survive from a start with parallel spins.", "The band gap is indirect, from a point near k = (0.1, 0, 0) to the zone-boundary point k = (0, 1, 0). The least direct gap lies at the zone-boundary point k = (0, 1, 0). Here k is in the reciprocal axes of the conventional cell."]}, "run_times": {"relaxation_and_ground_state": ["The learned potential PET-MAD, first guess at the structure, which DFT may not use (8 atoms): 13 s on 4 vCPUs (Intel Xeon).", "Our DFT code, r²SCAN+rVV10 single point, 3 runs (8 atoms): from 9 s (24 k-points) to 26 s (48 k-points, spin-polarised) on 4 vCPUs (Intel Xeon), summing to 60 s.", "Our DFT code, r²SCAN+rVV10 relaxation, 3 runs (8 atoms): from 16 s (24 k-points, 4 steps) to 32 s (48 k-points, 8 steps) on 4 vCPUs (Intel Xeon), summing to 71 s.", "Our DFT code, r²SCAN+rVV10 relaxation (8 atoms, 144 k-points, 2 steps): 8 s on 16 vCPUs (Intel Xeon).", "Our DFT code, r²SCAN+rVV10 single point with band energies (8 atoms, 48 k-points, bands at 62 k-points): 7 s on 16 vCPUs (Intel Xeon).", "Our DFT code, r²SCAN+rVV10 single point with band energies, 3 runs (8 atoms, 48 k-points): from 16 s (bands at 9 k-points) to 28 s (bands at 6 k-points) on 4 vCPUs (Intel Xeon), summing to 60 s.", "Our DFT code, r²SCAN+rVV10+SOC single point with band energies, 2 runs (8 atoms, 24 k-points): 16 s (with a search for the band edges over many further k-points) and 17 s (bands at 11 k-points) on 16 vCPUs (Intel Xeon).", "Together these used 26 vCPU-minutes."]}}